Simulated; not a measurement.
{"series": "Core levels of the products of the adsorption of InCl3 on the close-packed faces of bare metals", "what_changes": "the metal", "about": "These values are gathered from the members' own records, and the series may have further members that aren't given here. A pair of members is compared in the methods that have both. The methods disagree on it if two put it in opposite orders, each by more than any stated margin, and it's otherwise too close to tell if one is within that margin. Signs are counted likewise. A percentage is null where the mean size is within the margin. Agreement between methods doesn't show that they're right.", "quantities": [{"quantity": "In 3d5/2 binding energy from the Fermi level, in eV", "methods_and_checks": ["Plane-wave PAW DFT in VASP 6.6.1, as the difference of total energies with and without a core hole, corrected on a surface for the hole's periodic images. Each functional takes the same structure, which r²SCAN+rVV10 in our DFT code relaxed, mostly from a learned potential's proposal. Each element's binding energies are tied to one measured line, so the functionals' agreement on their size shows little, and it's their changes between members that test them. The runs have a frozen core, and on our test molecules r²SCAN's 2p shifts of Al, Si, P and S were on average 6 to 7% larger than all-electron PySCF's, by up to 0.6 eV, and some metals' were off by as large a share or more. A small shift whose initial- and final-state parts nearly cancel can be off by a larger one. A member with unlike atoms of an element gives the sort that its note names. Unless the quantity names an element, that atom can be of another element from one member to the next, as the one that binds comes first. Outside metals each face has its own zero, its vacuum level, so a change of binding energy between faces includes that of their potentials, and spectra wouldn't show it as it stands. Members can differ in their site and coverage, and their own records have the known errors."], "members": [{"member": "bare Co(0001)", "note": "3d5/2 of In, bonded to 3 Co of the surface; its sort is unchecked against measurements", "r²SCAN": 443.89, "RPBE": 443.9, "PBEsol": 443.89}, {"member": "bare Cu(111)", "note": "3d5/2 of In in ClIn, bonded to Cl, and to 3 Cu of the surface; its sort is unchecked against measurements", "r²SCAN": 444.31, "RPBE": 444.32, "PBEsol": 444.3}, {"member": "bare Mo(110)", "note": "3d5/2 of In, bonded to 4 Mo of the surface; its sort is unchecked against measurements", "r²SCAN": 443.2, "RPBE": 443.31, "PBEsol": 443.34}, {"member": "bare Ru(0001)", "note": "3d5/2 of In in ClIn, bonded to Cl, and to 3 Ru of the surface; its sort is unchecked against measurements", "r²SCAN": 443.91, "RPBE": 443.95, "PBEsol": 443.95}, {"member": "bare Rh(111)", "note": "3d5/2 of In in ClIn, bonded to Cl, and to 3 Rh of the surface; its sort is unchecked against measurements", "r²SCAN": 443.86, "RPBE": 443.88, "PBEsol": 443.88}, {"member": "bare W(110)", "note": "3d5/2 of In, bonded to 4 W of the surface; its sort is unchecked against measurements", "r²SCAN": 443.12, "RPBE": 443.23, "PBEsol": 443.27}, {"member": "bare Ir(111)", "note": "3d5/2 of In in Cl2In, bonded to 2 Cl, and to 3 Ir of the surface; its sort is unchecked against measurements", "r²SCAN": 443.95, "RPBE": 443.94, "PBEsol": 443.93}], "agreement": {"margin": 0.1, "all methods": {"on_each_member's_sign": {"agree": 7, "disagree": 0}, "on_each_pair's_order": {"agree": 14, "disagree": 0, "too_close_to_tell": 7}}, "RPBE against r²SCAN": {"on_each_member's_sign": {"agree": 7, "disagree": 0}, "on_each_pair's_order": {"agree": 14, "disagree": 0, "too_close_to_tell": 7}, "mean_difference": 0.0414, "mean_absolute_difference_as_percent_of_the_mean_size": 0.0, "mean_absolute_difference_in_changes_between_members_as_percent_of_their_mean_size": 11.5}, "PBEsol against r²SCAN": {"on_each_member's_sign": {"agree": 7, "disagree": 0}, "on_each_pair's_order": {"agree": 14, "disagree": 0, "too_close_to_tell": 7}, "mean_difference": 0.0457, "mean_absolute_difference_as_percent_of_the_mean_size": 0.0, "mean_absolute_difference_in_changes_between_members_as_percent_of_their_mean_size": 16.6}}}, {"quantity": "shift from free InCl3's In bonded to 3 Cl, in eV", "methods_and_checks": ["Plane-wave PAW DFT in VASP 6.6.1, as the difference of total energies with and without a core hole, corrected on a surface for the hole's periodic images. Each functional takes the same structure, which r²SCAN+rVV10 in our DFT code relaxed, mostly from a learned potential's proposal. Each element's binding energies are tied to one measured line, so the functionals' agreement on their size shows little, and it's their changes between members that test them. The runs have a frozen core, and on our test molecules r²SCAN's 2p shifts of Al, Si, P and S were on average 6 to 7% larger than all-electron PySCF's, by up to 0.6 eV, and some metals' were off by as large a share or more. A small shift whose initial- and final-state parts nearly cancel can be off by a larger one. A member with unlike atoms of an element gives the sort that its note names. Unless the quantity names an element, that atom can be of another element from one member to the next, as the one that binds comes first. Outside metals each face has its own zero, its vacuum level, so a change of binding energy between faces includes that of their potentials, and spectra wouldn't show it as it stands. Members can differ in their site and coverage, and their own records have the known errors."], "members": [{"member": "bare Co(0001)", "note": "3d5/2 of In, bonded to 3 Co of the surface; counted from free InCl3's In bonded to 3 Cl; its sort is unchecked against measurements", "r²SCAN": -4.39, "RPBE": -4.37, "PBEsol": -4.16}, {"member": "bare Cu(111)", "note": "3d5/2 of In in ClIn, bonded to Cl, and to 3 Cu of the surface; counted from free InCl3's In bonded to 3 Cl; its sort is unchecked against measurements", "r²SCAN": -4.14, "RPBE": -4.13, "PBEsol": -3.93}, {"member": "bare Mo(110)", "note": "3d5/2 of In, bonded to 4 Mo of the surface; counted from free InCl3's In bonded to 3 Cl; its sort is unchecked against measurements", "r²SCAN": -5.46, "RPBE": -5.3, "PBEsol": -5.08}, {"member": "bare Ru(0001)", "note": "3d5/2 of In in ClIn, bonded to Cl, and to 3 Ru of the surface; counted from free InCl3's In bonded to 3 Cl; its sort is unchecked against measurements", "r²SCAN": -4.33, "RPBE": -4.24, "PBEsol": -4.03}, {"member": "bare Rh(111)", "note": "3d5/2 of In in ClIn, bonded to Cl, and to 3 Rh of the surface; counted from free InCl3's In bonded to 3 Cl; its sort is unchecked against measurements", "r²SCAN": -4.3, "RPBE": -4.2, "PBEsol": -3.99}, {"member": "bare W(110)", "note": "3d5/2 of In, bonded to 4 W of the surface; counted from free InCl3's In bonded to 3 Cl; its sort is unchecked against measurements", "r²SCAN": -5.26, "RPBE": -5.14, "PBEsol": -4.97}, {"member": "bare Ir(111)", "note": "3d5/2 of In in Cl2In, bonded to 2 Cl, and to 3 Ir of the surface; counted from free InCl3's In bonded to 3 Cl; its sort is unchecked against measurements", "r²SCAN": -3.78, "RPBE": -3.76, "PBEsol": -3.58}], "agreement": {"margin": 0.1, "all methods": {"on_each_member's_sign": {"agree": 7, "disagree": 0}, "on_each_pair's_order": {"agree": 16, "disagree": 0, "too_close_to_tell": 5}}, "RPBE against r²SCAN": {"on_each_member's_sign": {"agree": 7, "disagree": 0}, "on_each_pair's_order": {"agree": 17, "disagree": 0, "too_close_to_tell": 4}, "mean_difference": 0.0743, "mean_absolute_difference_as_percent_of_the_mean_size": 1.6, "mean_absolute_difference_in_changes_between_members_as_percent_of_their_mean_size": 9.9}, "PBEsol against r²SCAN": {"on_each_member's_sign": {"agree": 7, "disagree": 0}, "on_each_pair's_order": {"agree": 16, "disagree": 0, "too_close_to_tell": 5}, "mean_difference": 0.274, "mean_absolute_difference_as_percent_of_the_mean_size": 6.1, "mean_absolute_difference_in_changes_between_members_as_percent_of_their_mean_size": 11.0}}}, {"quantity": "Cl 2p3/2 binding energy from the Fermi level, in eV", "methods_and_checks": ["Plane-wave PAW DFT in VASP 6.6.1, as the difference of total energies with and without a core hole, corrected on a surface for the hole's periodic images. Each functional takes the same structure, which r²SCAN+rVV10 in our DFT code relaxed, mostly from a learned potential's proposal. Each element's binding energies are tied to one measured line, so the functionals' agreement on their size shows little, and it's their changes between members that test them. The runs have a frozen core, and on our test molecules r²SCAN's 2p shifts of Al, Si, P and S were on average 6 to 7% larger than all-electron PySCF's, by up to 0.6 eV, and some metals' were off by as large a share or more. A small shift whose initial- and final-state parts nearly cancel can be off by a larger one. A member with unlike atoms of an element gives the sort that its note names. Unless the quantity names an element, that atom can be of another element from one member to the next, as the one that binds comes first. Outside metals each face has its own zero, its vacuum level, so a change of binding energy between faces includes that of their potentials, and spectra wouldn't show it as it stands. Members can differ in their site and coverage, and their own records have the known errors."], "members": [{"member": "bare Co(0001)", "note": "2p3/2 of Cl, bonded to 3 Co of the surface; its sort is unchecked against measurements", "r²SCAN": 198.72, "RPBE": 198.77, "PBEsol": 198.79}, {"member": "bare Cu(111)", "note": "2p3/2 of Cl, bonded to 3 Cu of the surface; its sort is unchecked against measurements", "r²SCAN": 198.26, "RPBE": 198.33, "PBEsol": 198.34}, {"member": "bare Mo(110)", "note": "2p3/2 of Cl, bonded to 3 Mo of the surface; its sort is unchecked against measurements", "r²SCAN": 199.35, "RPBE": 199.38, "PBEsol": 199.42}, {"member": "bare Ru(0001)", "note": "2p3/2 of Cl, bonded to 3 Ru of the surface; its sort is unchecked against measurements", "r²SCAN": 198.84, "RPBE": 198.92, "PBEsol": 198.97}, {"member": "bare Rh(111)", "note": "2p3/2 of Cl, bonded to 3 Rh of the surface; its sort is unchecked against measurements", "r²SCAN": 198.63, "RPBE": 198.71, "PBEsol": 198.77}, {"member": "bare W(110)", "note": "2p3/2 of Cl, bonded to 3 W of the surface; its sort is unchecked against measurements", "r²SCAN": 199.59, "RPBE": 199.63, "PBEsol": 199.66}, {"member": "bare Ir(111)", "note": "2p3/2 of Cl, bonded to 3 Ir of the surface; its sort is unchecked against measurements", "r²SCAN": 198.73, "RPBE": 198.82, "PBEsol": 198.87}], "agreement": {"margin": 0.1, "all methods": {"on_each_member's_sign": {"agree": 7, "disagree": 0}, "on_each_pair's_order": {"agree": 17, "disagree": 0, "too_close_to_tell": 4}}, "RPBE against r²SCAN": {"on_each_member's_sign": {"agree": 7, "disagree": 0}, "on_each_pair's_order": {"agree": 17, "disagree": 0, "too_close_to_tell": 4}, "mean_difference": 0.0629, "mean_absolute_difference_as_percent_of_the_mean_size": 0.0, "mean_absolute_difference_in_changes_between_members_as_percent_of_their_mean_size": 5.2}, "PBEsol against r²SCAN": {"on_each_member's_sign": {"agree": 7, "disagree": 0}, "on_each_pair's_order": {"agree": 17, "disagree": 0, "too_close_to_tell": 4}, "mean_difference": 0.1, "mean_absolute_difference_as_percent_of_the_mean_size": 0.1, "mean_absolute_difference_in_changes_between_members_as_percent_of_their_mean_size": 7.4}}}, {"quantity": "shift from free InCl3's Cl bonded to In, in eV", "methods_and_checks": ["Plane-wave PAW DFT in VASP 6.6.1, as the difference of total energies with and without a core hole, corrected on a surface for the hole's periodic images. Each functional takes the same structure, which r²SCAN+rVV10 in our DFT code relaxed, mostly from a learned potential's proposal. Each element's binding energies are tied to one measured line, so the functionals' agreement on their size shows little, and it's their changes between members that test them. The runs have a frozen core, and on our test molecules r²SCAN's 2p shifts of Al, Si, P and S were on average 6 to 7% larger than all-electron PySCF's, by up to 0.6 eV, and some metals' were off by as large a share or more. A small shift whose initial- and final-state parts nearly cancel can be off by a larger one. A member with unlike atoms of an element gives the sort that its note names. Unless the quantity names an element, that atom can be of another element from one member to the next, as the one that binds comes first. Outside metals each face has its own zero, its vacuum level, so a change of binding energy between faces includes that of their potentials, and spectra wouldn't show it as it stands. Members can differ in their site and coverage, and their own records have the known errors."], "members": [{"member": "bare Co(0001)", "note": "2p3/2 of Cl, bonded to 3 Co of the surface; counted from free InCl3's Cl bonded to In; its sort is unchecked against measurements", "r²SCAN": -2.19, "RPBE": -2.29, "PBEsol": -2.07}, {"member": "bare Cu(111)", "note": "2p3/2 of Cl, bonded to 3 Cu of the surface; counted from free InCl3's Cl bonded to In; its sort is unchecked against measurements", "r²SCAN": -2.82, "RPBE": -2.89, "PBEsol": -2.69}, {"member": "bare Mo(110)", "note": "2p3/2 of Cl, bonded to 3 Mo of the surface; counted from free InCl3's Cl bonded to In; its sort is unchecked against measurements", "r²SCAN": -1.94, "RPBE": -2.01, "PBEsol": -1.8}, {"member": "bare Ru(0001)", "note": "2p3/2 of Cl, bonded to 3 Ru of the surface; counted from free InCl3's Cl bonded to In; its sort is unchecked against measurements", "r²SCAN": -2.04, "RPBE": -2.05, "PBEsol": -1.82}, {"member": "bare Rh(111)", "note": "2p3/2 of Cl, bonded to 3 Rh of the surface; counted from free InCl3's Cl bonded to In; its sort is unchecked against measurements", "r²SCAN": -2.16, "RPBE": -2.15, "PBEsol": -1.9}, {"member": "bare W(110)", "note": "2p3/2 of Cl, bonded to 3 W of the surface; counted from free InCl3's Cl bonded to In; its sort is unchecked against measurements", "r²SCAN": -1.42, "RPBE": -1.52, "PBEsol": -1.38}, {"member": "bare Ir(111)", "note": "2p3/2 of Cl, bonded to 3 Ir of the surface; counted from free InCl3's Cl bonded to In; its sort is unchecked against measurements", "r²SCAN": -1.64, "RPBE": -1.66, "PBEsol": -1.44}], "agreement": {"margin": 0.1, "all methods": {"on_each_member's_sign": {"agree": 7, "disagree": 0}, "on_each_pair's_order": {"agree": 16, "disagree": 0, "too_close_to_tell": 5}}, "RPBE against r²SCAN": {"on_each_member's_sign": {"agree": 7, "disagree": 0}, "on_each_pair's_order": {"agree": 18, "disagree": 0, "too_close_to_tell": 3}, "mean_difference": -0.0514, "mean_absolute_difference_as_percent_of_the_mean_size": 2.7, "mean_absolute_difference_in_changes_between_members_as_percent_of_their_mean_size": 10.1}, "PBEsol against r²SCAN": {"on_each_member's_sign": {"agree": 7, "disagree": 0}, "on_each_pair's_order": {"agree": 16, "disagree": 0, "too_close_to_tell": 5}, "mean_difference": 0.159, "mean_absolute_difference_as_percent_of_the_mean_size": 7.8, "mean_absolute_difference_in_changes_between_members_as_percent_of_their_mean_size": 16.8}}}, {"quantity": "shift from the substrate's own line, of a surface atom that the species has changed, in eV", "methods_and_checks": ["Plane-wave PAW DFT in VASP 6.6.1, as the difference of total energies with and without a core hole, corrected on a surface for the hole's periodic images. Each functional takes the same structure, which r²SCAN+rVV10 in our DFT code relaxed, mostly from a learned potential's proposal. Each element's binding energies are tied to one measured line, so the functionals' agreement on their size shows little, and it's their changes between members that test them. The runs have a frozen core, and on our test molecules r²SCAN's 2p shifts of Al, Si, P and S were on average 6 to 7% larger than all-electron PySCF's, by up to 0.6 eV, and some metals' were off by as large a share or more. A small shift whose initial- and final-state parts nearly cancel can be off by a larger one. A member with unlike atoms of an element gives the sort that its note names. Unless the quantity names an element, that atom can be of another element from one member to the next, as the one that binds comes first. Outside metals each face has its own zero, its vacuum level, so a change of binding energy between faces includes that of their potentials, and spectra wouldn't show it as it stands. Members can differ in their site and coverage, and their own records have the known errors."], "members": [{"member": "bare Co(0001)", "note": "2p3/2 of surface Co bonded to 9 Co, and to Cl of the species; its own record has a doubt; its sort is unchecked against measurements", "r²SCAN": -0.13, "RPBE": -0.22, "PBEsol": -0.22}, {"member": "bare Cu(111)", "note": "2p3/2 of surface Cu bonded to 9 Cu, and to Cl of the species; its sort is unchecked against measurements", "r²SCAN": -0.25, "RPBE": -0.25, "PBEsol": -0.24}, {"member": "bare Mo(110)", "note": "3d5/2 of surface Mo bonded to 10 Mo, and to Cl of the species; its sort is unchecked against measurements", "r²SCAN": -0.17, "RPBE": -0.19, "PBEsol": -0.18}, {"member": "bare Ru(0001)", "note": "3d5/2 of surface Ru bonded to 9 Ru, and to Cl of the species; its sort is unchecked against measurements", "r²SCAN": -0.27, "RPBE": -0.25, "PBEsol": -0.23}, {"member": "bare Rh(111)", "note": "3d5/2 of surface Rh bonded to 9 Rh, and to Cl of the species; its sort is unchecked against measurements", "r²SCAN": -0.32, "RPBE": -0.32, "PBEsol": -0.31}, {"member": "bare W(110)", "note": "4f7/2 of surface W bonded to 10 W, and to Cl of the species; its sort is unchecked against measurements", "r²SCAN": -0.19, "RPBE": -0.18, "PBEsol": -0.16}, {"member": "bare Ir(111)", "note": "4f7/2 of surface Ir bonded to 9 Ir, and to Cl of the species; its sort is unchecked against measurements", "r²SCAN": -0.33, "RPBE": -0.33, "PBEsol": -0.31}], "agreement": {"margin": 0.1, "all methods": {"on_each_member's_sign": {"agree": 7, "disagree": 0}, "on_each_pair's_order": {"agree": 4, "disagree": 0, "too_close_to_tell": 17}}, "RPBE against r²SCAN": {"on_each_member's_sign": {"agree": 7, "disagree": 0}, "on_each_pair's_order": {"agree": 5, "disagree": 0, "too_close_to_tell": 16}, "mean_difference": -0.0114, "mean_absolute_difference_as_percent_of_the_mean_size": 8.4, "mean_absolute_difference_in_changes_between_members_as_percent_of_their_mean_size": null}, "PBEsol against r²SCAN": {"on_each_member's_sign": {"agree": 7, "disagree": 0}, "on_each_pair's_order": {"agree": 4, "disagree": 0, "too_close_to_tell": 17}, "mean_difference": 0.00143, "mean_absolute_difference_as_percent_of_the_mean_size": 12.7, "mean_absolute_difference_in_changes_between_members_as_percent_of_their_mean_size": null}}}]}